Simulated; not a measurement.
{"formula": "LiGeSbTe3", "space_group": "P3m1", "property": "refractive index and optical absorption", "method": {"name": "r²SCAN+rVV10 by independent particles, moved to HSE06's gap, without excitons, local fields, phonons or spin–orbit coupling", "program": "dft", "known_error": "In our tests on 54 crystals with direct gaps over 1.2 eV, it missed the refractive index measured below the gap by 3% on average, while Abbe numbers were about a quarter too high, and absorption near the edge was often only half the measured."}, "notes": ["The onsets share the error of HSE06's gap. In our tests on 150 semiconductors to which it gave 1 to 4 eV, HSE06 missed the measured gap by 0.3 eV on average, and was up to about 1 eV too narrow in ionic ones.", "Coordinates of k are in the reciprocal axes of the conventional cell.", "The remaining notes are on the crystal's structure and ground state.", "Without spin–orbit coupling, a narrow gap in r²SCAN+rVV10 of a compound of Sb, Te, Hg or Tl can be too wide as well as too narrow.", "With spin–orbit coupling a gap in r²SCAN+rVV10 is usually too narrow, so it needn't be nearer the real one than the gap without."], "caution": "Some of these results are doubtful; see the notes after them.", "structure": {"cell": {"a": 4.252, "c": 10.596}, "sites": [["Li", "1a", 0, 0, 0], ["Ge", "1b", "1/3", "2/3", 0.3136], ["Sb", "1c", "2/3", "1/3", 0.6677], ["Te", "1a", 0, 0, 0.4973], ["Te", "1b", "1/3", "2/3", 0.8433], ["Te", "1c", "2/3", "1/3", 0.1713]], "relaxed_in": "r²SCAN+rVV10", "starting_structure": "a calculated one from the Materials Project"}, "values": {"refractive_index_at_long_wavelengths": 5.0, "electronic_permittivity": 25.0, "refractive_index_at_589_nm": 6.71, "refractive_index_at_589_nm_by_polarisation": {"across c": 6.09, "along c": 8.12}, "birefringence_at_long_wavelengths": 0.452, "birefringence_at_589_nm": 2.034, "abbe_number": null, "onset_of_direct_absorption_at_1_per_μm_eV": 1.19, "onset_above_band_gap_eV": 0.12, "onset_of_direct_absorption_at_10_per_μm_eV": 1.28, "direct_absorption_at_589_nm_per_μm": 97, "efficiency_of_an_ideal_solar_cell_0.5_μm_thick_by_direct_absorption_percent": 29.0}, "ground_state": {"method": "r²SCAN+rVV10", "program": "dft", "energy_above_hull_meV_per_atom": 34, "magnetic_order": "none"}, "notes_on_the_results": {"notes": ["Every transition is moved up by 0.22 eV, which makes the least direct gap 1.19 eV, as in HSE06. The band gap in HSE06 is 1.07 eV, and without phonons nothing is absorbed between the two.", "The transition across r²SCAN+rVV10's least direct gap, at a point near k = (0.04, 0, 0.07), is allowed: its Kane energy 2|p|²/m is 2.28 eV, as a mean over polarisations (3.2 across c and 0.40 along c). Another strong transition lies only 0.07 eV higher, and isn't counted.", "The polarisations' onsets lie close together: their spread, from where one reaches 1 per μm to where all do, is 0.01 eV.", "Up to 8 eV, the mean ε₂, smoothed by 0.1 eV, has peaks of 53 at 2.2 eV and 5.5 at 7.4 eV.", "Light of 589 nm lies above the direct gap, so the index there is the real part of a complex one, which we haven't tested and which can change fast with the wavelength. The mean index doesn't rise from 656 nm to 486, where it is 6.85 and 4.56, so it has no Abbe number.", "Sunlight (AM1.5G) offers 44.8 mA/cm² above the band gap of 1.07 eV, of which a film 500 nm thick on a mirror, with no reflection at its front, absorbs 40.3 by direct transitions. With only the radiative loss of a perfect absorber with that gap, a film's efficiency would be 29.0%.", "Spin–orbit coupling, which is left out, narrows the least direct gap by 0.45 eV, and may move the onsets by as much. A solar cell's efficiency could be far from this one."]}, "run_times": {"this_property": ["HSE06 single point with band energies (6 atoms, 144 k-points, bands at 10 k-points): 47 s on 16 vCPUs (AMD EPYC).", "r²SCAN+rVV10 single point with independent-particle optics (6 atoms, 243 k-points, 71 bands, k·p interpolation between the k-points): 47 s on 4 vCPUs (Intel Xeon).", "r²SCAN+rVV10 single point with independent-particle optics (6 atoms, 243 k-points, 1 k-point for the optics, 10 empty bands): 35 s on 4 vCPUs (Intel Xeon).", "Together these used 18 vCPU-minutes."]}}